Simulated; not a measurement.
{"material": "amorphous Al₄₇Si₂₁Hf₁₉Ti₁₃ oxide", "nominal_atomic_percent": {"Al": 17.0, "Hf": 6.87, "O": 63.83, "Si": 7.59, "Ti": 4.7}, "how_its_cells_were_made": "The learned potential PET-MAD-S 1.6 cooled 6 melts of about 100 atoms (starting temperature 3200 to 3900 K) at 70 to 87 K/ps, with its pressure corrected to DFT's, to 45% of their starting temperature, and then to 300 K in a few ps. VASP, in r²SCAN+rVV10 without spin, then relaxed each glass's atoms and volume at 0 K. Springs kept the hot anions from pairing. So fast a quench leaves more disorder than a real glass has, and the composition may really crystallise or unmix.", "cell": "Number 5 of 6. One cell's values scatter about the glass's.", "atoms_in_the_cell": {"Al": 16, "Hf": 7, "O": 62, "Si": 8, "Ti": 4}, "structure": {"method": "A learned potential's quench, last relaxed in r²SCAN+rVV10 by our DFT code.", "cubic_cell_side_angstrom": 10.524, "positions_angstrom": {"Al": [[2.51, 5.2, 0.62], [4.64, 6.89, 1.87], [9.16, 3.21, 2.22], [6.92, 8.72, 5.81], [2.29, 0.44, 10.46], [5.77, 7.79, 8.85], [9.95, 0.89, 8.64], [2.81, 2.69, 1.97], [6.94, 5.38, 1.99], [6.16, 2.23, 2.36], [4.4, 4.23, 3.59], [8.87, 3.8, 9.49], [6.09, 4.55, 8.01], [9.73, 2.35, 5.43], [9.74, 9.99, 5.98], [7.76, 9.51, 8.86]], "Hf": [[4.59, 1.07, 7.61], [1.01, 5.82, 8.57], [8.32, 6.63, 7.63], [7.98, 7.98, 0.76], [1.16, 4.48, 3.93], [1.01, 0.61, 3.22], [9.12, 7.34, 3.66]], "O": [[6.54, 8.81, 10.05], [0.25, 9.82, 1.9], [9.57, 3.83, 0.53], [7.86, 10.2, 5.5], [6.45, 6.21, 8.55], [1.38, 3.66, 8.35], [10.29, 4.74, 2.5], [9.12, 10.15, 7.76], [2.92, 5.21, 9.35], [0.45, 0.59, 10.09], [6.28, 7.02, 1.33], [0.95, 9.5, 6.61], [7.76, 5.72, 3.63], [3.12, 1.44, 9.29], [4.6, 6.56, 5.57], [5.16, 2.85, 8.65], [1.47, 2.58, 3.27], [0.79, 5.55, 0.17], [7.13, 3.88, 9.35], [8.74, 2.03, 9.23], [2.35, 0.18, 4.62], [5.41, 8.94, 5.04], [4.1, 7.78, 8.81], [2.97, 2.36, 6.92], [0.49, 6.32, 4.5], [9.23, 3.39, 4.1], [5.64, 1.18, 5.97], [7.35, 3.59, 2.15], [2.32, 1.04, 1.58], [2.97, 3.44, 0.36], [0.22, 1.63, 7.25], [5.85, 3.9, 4.6], [8.27, 5.82, 0.76], [6.77, 8.58, 7.56], [8.02, 8.57, 2.7], [6.89, 1.31, 3.63], [6.4, 0.51, 8.59], [7.39, 4.81, 6.66], [8.07, 7.39, 5.69], [9.71, 1.52, 1.88], [3.16, 4.57, 4.87], [6.22, 1.61, 0.72], [10.37, 6.97, 7.15], [2.58, 4.69, 2.42], [10.16, 8.63, 4.85], [1.55, 7.59, 9.23], [8.01, 2.27, 5.91], [8.69, 10.07, 0.09], [2.93, 9.4, 0.03], [3.47, 10.1, 7.09], [4.42, 4.66, 7.32], [0.68, 3.45, 5.76], [2.17, 6.03, 6.74], [8.67, 7.82, 9.2], [2.75, 8.3, 5.38], [9.94, 7.1, 1.75], [3.96, 7.7, 3.2], [5.15, 5.26, 2.4], [10.19, 0.79, 4.81], [3.32, 6.86, 0.68], [9.52, 5.1, 8.53], [4.44, 2.68, 2.72]], "Si": [[4.25, 7.91, 4.73], [2.96, 7.95, 9.91], [9.93, 5.53, 1.09], [2.4, 9.83, 5.96], [9.93, 0.22, 0.88], [1.41, 2.72, 7.03], [7.05, 1.11, 5.2], [3.6, 5.45, 6.21]], "Ti": [[7.51, 4.27, 4.9], [6.75, 2.0, 9.62], [3.27, 3.4, 9.0], [0.9, 7.52, 5.84]]}}, "density": {"method": "The volume that VASP's r²SCAN+rVV10 gave after the learned potential's quench.", "known_error": "It was 4% from the measured density (root mean square) in 45 oxide glasses and dense films.", "g_per_cm3": 4.4}, "thermal_conductivity": {"method": "Calculated by the harmonic theory of Allen and Feldman, in r²SCAN+rVV10 without spin, by our plane-wave PAW DFT code. That relaxed the cell's atoms again at its volume, to 0.003 eV/Å, and found its force constants by perturbation theory, at 500 eV and Γ. They were interpolated to 4×4×4 wavevectors, with the long-ranged forces of the Born charges. A mode's diffusivity sums its couplings to the others by the heat flux, and we gave that sum's delta function a Gaussian's standard deviation of 1.5 meV, which is four spacings of the lower half of the modes. The modes have Bose–Einstein statistics, and the structure is frozen at every temperature. Anharmonicity, the long free paths of sound waves, any electrons' heat and a film's interfaces are left out.", "known_error": "It usually reads low, and it failed its check on films. For about 55 bulk oxide glasses at room temperature, it gave a median 0.8 of the measured value, and 0.65 to 1.1 for eight in ten. About a quarter of those were measured as diffusivities, which we multiplied by our own heat capacities. For 19 oxide and nitride films the median was 0.8 too, but that range was 0.5 to 1.6, and it predicted the changes between one laboratory's films no better than assuming none. In–Zn and In–Ga–Zn oxides read 0.45 to 0.75, and no oxide of Hf or Zr could be checked. Other temperatures are nearly unchecked, and the cold values can be much lower still, as Si₃N₄'s was at 100 K.", "at_300_k_w_per_m_k": 0.897, "along_x_y_and_z_at_300_k_w_per_m_k": [0.912, 0.859, 0.919], "by_temperature_w_per_m_k": {"100 K": 0.375, "150 K": 0.565, "200 K": 0.71, "250 K": 0.817, "300 K": 0.897, "400 K": 1.0, "500 K": 1.06, "600 K": 1.1}}, "dielectric_response": {"method": "Perturbation theory in r²SCAN+rVV10 by our DFT code, on a shifted 2×2×2 mesh, with the ions' part from the harmonic modes at Γ. One soft mode can dominate that part in a cell.", "known_error": "These weren't themselves checked against measurements. In 356 oxide cells both constants were a median 2% above those of a method in VASP, whose static constant erred by about 25% against measured oxides. That one was 1.6 to 1.8 times too high for five of nine films with much La or Zr, and only 0.4 to 0.6 of the four highest measured constants, those of Nb₂O₅, SrTa₂O₆, LaLuO₃ and a bismuth borate.", "electronic_dielectric_constant": 3.19, "static_dielectric_constant": 9.91, "mean_born_charges_e": {"Al": 2.87, "Hf": 4.72, "O": -1.97, "Si": 3.37, "Ti": 4.08}}, "run_times": ["r²SCAN+rVV10 relaxation, perturbation theory with a field and Allen–Feldman sums in our DFT code (97 atoms): 481 s on 16 vCPUs (AMD EPYC)."]}